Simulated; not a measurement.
{"formula": "Sr7Nb6O21", "space_group": "R-3", "property": "vacancy", "of": {"defect": "Sr vacancy", "site": ["Sr", "3a", 0, 0, 0], "charge": 0}, "method": {"name": "r²SCAN supercell, relaxed in a fixed cell", "program": "dft", "known_error": "In 25 pure metals the vacancy's energy was 0.3 eV from the measured one on average and up to 1.1 eV off; no alloy or metallic compound was checked, and of magnetic compounds only two oxides, whose O vacancies were 0.3 and 0.9 eV too high."}, "notes": ["It is in a supercell of 102 atoms that repeats every 9.8 Å.", "In the compound the chemical potential of Sr is at most its element's, and wherever it is lower, the vacancy costs less by as much.", "An element's sites are numbered in the order in which the structure lists them."], "structure": {"cell": {"a": 5.679, "c": 48.53}, "sites": [["Sr", "3a", 0, 0, 0], ["Sr", "6c", 0, 0, 0.1525], ["Sr", "6c", 0, 0, 0.2327], ["Sr", "6c", 0, 0, 0.3837], ["Nb", "6c", 0, 0, 0.0728], ["Nb", "6c", 0, 0, 0.3095], ["Nb", "6c", 0, 0, 0.457], ["O", "9e", 0.5, 0, 0], ["O", "18f", 0.0048, 0.4623, 0.2398], ["O", "18f", 0.001, 0.4388, 0.1404], ["O", "18f", 0.0054, 0.5243, 0.6196]], "relaxed_in": "r²SCAN", "starting_structure": "a measured one from the Crystallography Open Database"}, "values": {"formation_energy_with_its_atom_put_in_its_element_eV": 3.01, "the_same_with_no_atom_moved_eV": 3.88, "element_as": "fcc Sr (space group Fm-3m, ferromagnetic in r²SCAN, unlike the real metal; the moments lower that metal by about 8 meV per Sr atom)", "change_of_net_moment_muB": 0.0}, "ground_state": {"method": "r²SCAN", "program": "dft", "energy_above_hull_meV_per_atom": 0, "magnetic_order": "none"}, "notes_on_the_results": {"notes": ["Of the sites that DFT relaxed, the cheapest is Sr1.", "Relaxing moves the nearest atoms: 12 O by 0.08 Å outwards on average.", "A learned potential (PET-OMat) finds the crystal itself ready to distort, which may be its own error, so DFT started from the undistorted crystal. Other minima weren't looked for, and one may be lower. Also relaxed: Sr4, 0.23 eV higher (its largest move is O's 0.16 Å); Sr2, 0.78 eV higher (its largest move is Sr's 0.42 Å and its shortest new contact is O–Sr at 2.83 Å); Sr3, 0.88 eV higher (its largest move is O's 0.22 Å). That comparison is only on the relaxation's coarser k-points.", "The remaining notes are on the crystal's structure and ground state.", "The ground state's Fermi level lies about 0.4 eV above a gap of about 3.0 eV, with 2 electrons between them for every 34 atoms."]}, "run_times": {"this_property": ["The learned potential PET-OMat, relaxations of a supercell with a vacancy (101 atoms, 4 defect positions): 2.6 min on 16 vCPUs (AMD EPYC).", "r²SCAN relaxation in a fixed cell, 7 runs (101 atoms, 18 k-points): from 99 s (9 steps) to 7.7 min (spin-polarised, 10 steps) on 16 vCPUs (AMD EPYC), summing to 26 min.", "r²SCAN single point, 10 runs: from 15 s (34 atoms, 54 k-points) to 5.5 min (101 atoms, 18 k-points, spin-polarised) on 16 vCPUs (AMD EPYC), summing to 38 min.", "r²SCAN single point, 6 runs (101 atoms, spin-polarised): from 2.0 min (18 k-points) to 13 min (120 k-points) on 16 vCPUs (AMD EPYC), summing to 37 min.", "r²SCAN relaxation in a fixed cell (102 atoms, 18 k-points, 8 steps): 73 s on 16 vCPUs (AMD EPYC).", "Together these used 28 vCPU-hours.", "Its runs, timed or not, include those on the perfect crystal, but not any shared ones behind its element's energy."]}}